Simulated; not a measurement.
{"formula": "HgSn2As2", "space_group": "R-3m", "property": "Bader charges", "method": {"name": "r²SCAN+rVV10, with Bader's analysis of the density", "program": "our DFT code", "known_error": "In our tests on over 100 crystals, our DFT code's and VASP's mean charges of an element differed by 0.01 e in the median, and by about 0.3 e at most, in perchlorates, where our DFT code's match a calculation with all the electrons."}, "notes": ["A Bader charge is not an oxidation state: in a salt it's usually smaller, and in an alloy it also counts how the atoms share the space.", "Our own script averages the atoms' charges, and gives any maximum of the density on a bond between two like atoms of a non-metal or metalloid to those atoms.", "Electrons between the atoms, as in an electride, count as an atom's unless the density has a maximum there.", "The values leave out spin–orbit coupling."], "structure": {"cell": {"a": 4.022, "c": 27.169}, "sites": [["Hg", "3a", 0, 0, 0], ["Sn", "6c", 0, 0, 0.4102], ["As", "6c", 0, 0, 0.2079]], "relaxed_in": "r²SCAN+rVV10", "starting_structure": "a calculated one from the Alexandria database"}, "values": {"mean_charges_e": {"Hg": -0.2, "Sn": 0.58, "As": -0.48}, "mean_basin_volumes_Å3": {"Hg": 28.4, "Sn": 23.3, "As": 26.0}}, "ground_state": {"method": "r²SCAN+rVV10", "program": "our DFT code", "energy_above_hull_meV_per_atom": 93, "magnetic_order": "none"}, "run_times": {"this_property": ["Our DFT code, r²SCAN+rVV10 single point with Bader charges (5 atoms, 784 k-points): 15 s on 4 vCPUs (AMD EPYC)."]}}